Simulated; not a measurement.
{"step": "Co(CH3N(CH2)CH2CH2N(CH3)CH3)* → Co* + CH3N(CH2)CH2CH2N(CH3)CH3*", "face": "CoAl(110)", "about": "Part of a network of reactions for the thermal atomic layer deposition of CoAl on itself. The slab was cut from the crystal at rev-vdW-DF2's lattice (a = 2.839 Å), and is 6.2 Å thick, with its lowest 50% of atoms held and Al and Co outermost. It's the face that NiAl and RhAl have lowest in rev-vdW-DF2, and its surface energy is 5% above that of CoAl's own lowest, (210), at the middle of the film's range of chemical potentials. In rev-vdW-DF2's tests of this slab with Cl, CO and an adatom, a finer k-mesh than the energies' moved an energy of adsorption by up to 0.02 eV (0.8%), a wider cell (where the site was the same) by 0.006 eV (0.3%), and more held layers by 0.04 eV (1.9%), where the percentages are of those energies' mean size. The clean slab has no moment in rev-vdW-DF2, but r²SCAN+rVV10 has a magnetic state that is 41 meV an atom lower, which isn't used.", "method": "Plane-wave PAW DFT in our DFT code. rev-vdW-DF2 made the structures and vibrations, from starts that learned potentials proposed, and r²SCAN+rVV10, optB88-vdW and RPBE are single points on those structures. optB88-vdW is close kin to rev-vdW-DF2, so their agreement shows little, and RPBE has no dispersion, so it binds large fragments too weakly. A star marks what is adsorbed. Each fragment is alone in its cell on a clean face, where a film that grows is crowded and rough. Energies are electronic, with no zero-point energy unless they say so. The slab is Al32Co32, with its lowest 32 atoms held, in a cell of 0.91 nm² by 25 Å, with a dipole correction. Its k-mesh is 2×2 shifted for structures and 3×3 shifted for energies, which are extrapolated from a Gaussian smearing of 0.2 eV. Each energy had a search for lower electronic states. rev-vdW-DF2's also tested for a magnet, and the other methods have spin only where it found one. Wavenumbers are with the slab held still, so by the reduced mass the stretch of a bond to one of its atoms is too low, by up to about half where that atom is much the lighter. Reactants and products are each at their lowest found, and apart, from runs that aren't among those timed here. Atoms count as bonded within 1.22 times the sum of their covalent radii plus 0.1 Å, and hollows of different stacking aren't told apart.", "search": "The learned potential PET-MAD began 32 scans, and refined the lowest. Another learned potential climbed from 32 copies of the lowest tops. DFT tried 2 of the lowest paths, and a lower one may exist. Moves between sites and conformers are taken to be faster than the step. One calculator jumped between all these structures, which is the likely cause of any warning on its trajectory's energy.", "known_errors": ["Against 15 barriers of small molecules on Ru, Rh, Ir and NiAl, derived from measurements (three are those of functionals that match molecular beams, one of them RPBE), the mean absolute error was 0.41 eV (46% of the mean size) in rev-vdW-DF2, 0.50 (55%) in r²SCAN+rVV10, 0.35 (39%) in optB88-vdW and 0.16 (18%) in RPBE. On average rev-vdW-DF2 put the 7 from the gas 0.56 eV (77%) too low, the 5 splittings on the surface 0.29 eV (31%) too low and the 3 recombinations 0.28 eV (22%) too high. In rev-vdW-DF2, 29 differences between them of over 0.2 eV (0.87 on average) were 58% off, and 86% had the right sign. So rev-vdW-DF2 missed our pass mark (0.2 eV and 25%, with differences under 50% off and 85% right in sign). RPBE met it. Trends between faces are barely tested. No measured case had a halogen, a precursor or a large ligand, or was on Mo or a silicide.", "In all 26 whole reactions that were checked against tabulated enthalpies (of metal halides, carbonyls and RuO₄), all four methods put the way from the gaseous precursor to the film too far uphill, by a mean 1.6 to 1.9 eV a molecule (47% to 57% of the mean size). Their spread doesn't show this error, and how it's shared among the steps is unknown.", "A random 162 steps were searched again on PET-MAD alone, about three times as hard and from another seed. In rev-vdW-DF2 its top was over 0.1 eV lower (about 14% of a typical barrier) in 24, and that much higher in 11. Only 10 of the lower ones were converged saddles that lead to the products, and those were at most 0.5 eV lower.", "As a test of the program alone, VASP made r²SCAN+rVV10 single points on the same structures for 1099 steps of smaller fragments without spin. Its barriers differed from our DFT code's by a mean 0.004 eV (0.6% of their mean size), and by at most 0.03."], "outcome": "The top is a saddle that was converged on DFT's forces, with a negative curvature along its mode. DFT relaxations from its two sides gave the structures before and after it. Those could stop at 0.05 eV/Å, so either may be a shelf and no true minimum. It's the highest point of a path of several stages, not all of which DFT followed. The saddle's mode hardly changes the reacting Co–N distance, so it's mainly another motion, such as a turn, a slide or an approach to the slab.", "top_above_the_reactants_eV": {"rev-vdW-DF2": 1.47, "r²SCAN+rVV10": 1.78, "optB88-vdW": 1.42, "RPBE": 1.3, "range": "0.48 eV, 32% of their mean size (0.36 eV without RPBE)"}, "reaction_energy_eV": {"rev-vdW-DF2": 0.44, "optB88-vdW": 0.48, "RPBE": 0.57, "signs": "agree"}, "rates": {"about": "By transition-state theory, at kT/h over the highest in free energy of the top and the two sides, with no tunnelling, diffusion or count of equivalent paths. Where two fragments meet, a constant is per site, and is to be multiplied by both coverages. The adsorbate's atoms vibrate harmonically on a rigid slab, with imaginary modes and those under 50 cm⁻¹ raised to that, which understates the entropy of what is loosely bound.", "°C": [200, 300, 400], "forward": {"rev-vdW-DF2_zero_point_change_to_the_top_eV": -0.02, "rev-vdW-DF2_prefactor_over_the_top_at_300_°C_per_s": "3.4e+13", "log10_rate_constant_per_s": {"rev-vdW-DF2": [-1.9, 0.8, 2.8], "r²SCAN+rVV10": [-5.2, -1.9, 0.4], "optB88-vdW": [-1.4, 1.3, 3.1], "RPBE": [-0.1, 2.3, 4.0], "range": [5.1, 4.2, 3.6], "range_without_RPBE": [3.8, 3.2, 2.7]}}, "backward": {"rev-vdW-DF2_zero_point_change_to_the_top_eV": 0.08, "rev-vdW-DF2_prefactor_over_the_top_at_300_°C_per_s": "1.0e+13", "log10_rate_constant_per_s": {"rev-vdW-DF2": [1.2, 3.3, 4.8], "r²SCAN+rVV10": [1.0, 3.1, 4.6], "optB88-vdW": [2.1, 4.0, 5.4], "RPBE": [4.4, 5.9, 7.0], "range": [3.4, 2.8, 2.4], "range_without_RPBE": [1.1, 0.9, 0.8]}}}, "in_rev-vdW-DF2": {"apart": {"Co(CH3N(CH2)CH2CH2N(CH3)CH3)*": "Co to 2 Al and 2 Co; C to 1 Al and 2 Co; H to 1 Co", "Co*": "Co to 2 Al and 2 Co", "CH3N(CH2)CH2CH2N(CH3)CH3*": "C to 1 Al and 2 Co; H to 1 Co; N to 1 Al"}, "along_the_path": {"before": {"eV_against_the_top_on_the_structures_mesh": -1.44, "parting_Co1–N16_Å": 2.07, "bonded": "Co to 2 Al and 2 Co; C to 1 Co; N to 1 Co"}, "top": {"eV_against_the_top_on_the_structures_mesh": 0.0, "parting_Co1–N16_Å": 3.58, "bonded": "Co to 2 Al and 2 Co; C to 1 Al and 1 Co; N to 1 Co"}, "after": {"eV_against_the_top_on_the_structures_mesh": -0.79, "parting_Co1–N16_Å": 5.82, "bonded": "Co to 2 Al and 2 Co; C to 1 Co; N to 1 Al (×2)"}}, "at_the_top": {"bonds_to_the_slab_Å": {"Co1–Co(s)": [2.19, 2.23], "Co1–Al(s)": [2.54, 2.58], "C2–Co(s)": [2.05], "C2–Al(s)": [2.34], "N5–Co(s)": [2.1]}, "own_bonds_Å": {"C2–N5": 1.45, "N5–C6": 1.48, "N5–C10": 1.49, "C10–C13": 1.52, "C13–N16": 1.45, "N16–C17": 1.46, "N16–C21": 1.45}, "bader_charge_e": -0.76, "bader_charges_e": {"Co1": -0.4, "C2": -0.09, "N5": -0.96, "C6": 0.3, "C10": 0.29, "C13": 0.34, "N16": -0.95, "C17": 0.34, "C21": 0.34}, "work_function_eV": {"clean": 5.0, "with_it": 3.32}, "d_band_centre_of_the_bonded_atoms_when_clean_eV": -0.72, "moment_of_the_cell_μB": 3.91, "largest_move_of_a_slab_atom_Å": 0.41, "wavenumbers_cm-1": "14i 50 59 72 82 97 130 139 155 186 224 230 246 249 259 284 326 347 395 435 450 487 535 669 776 811 856 951 1020 1023 1034 1050 1061 1075 1084 1108 1136 1172 1177 1231 1251 1260 1284 1308 1360 1373 1387 1391 1409 1412 1418 1427 1430 1435 1438 1445 1450 2702 2783 2793 2808 2857 2882 2888 2898 2930 2963 2979 2994 3000 3020 3032", "structure_Å": "Co1 0.00 0.00 1.50; C2 -5.41 0.83 1.85; H3 -5.90 -0.12 2.11; H4 -5.99 1.67 2.26; N5 -4.03 0.84 2.28; C6 -3.62 2.04 3.04; H7 -4.02 1.98 4.07; H8 -2.53 2.11 3.06; H9 -4.01 2.93 2.54; C10 -3.74 -0.40 3.05; H11 -4.43 -0.41 3.92; H12 -4.00 -1.27 2.41; C13 -2.30 -0.56 3.53; H14 -1.64 -0.19 2.71; H15 -2.10 0.08 4.42; N16 -1.97 -1.95 3.76; C17 -2.79 -2.58 4.78; H18 -3.85 -2.58 4.49; H19 -2.70 -2.09 5.78; H20 -2.49 -3.63 4.89; C21 -0.55 -2.11 4.04; H22 0.04 -1.74 3.18; H23 -0.31 -3.18 4.16; H24 -0.22 -1.57 4.96; Al(s) 1.63 -1.24 -0.01; Al(s) -1.70 1.18 -0.04; Co(s) -0.87 -1.19 -0.18; Co(s) 0.80 1.16 -0.19; Al(s) -6.63 1.17 -0.11; Co(s) -4.21 1.04 0.19"}}, "doubts": ["Some of these results are doubtful; see the notes after them."], "notes_on_the_results": {"doubts": ["Co(CH3N(CH2)CH2CH2N(CH3)CH3)* has a moment, but r²SCAN+rVV10 would make the whole slab a magnet. So that method ran without spin, and its energy includes rev-vdW-DF2's change with spin, of -0.53 eV.", "Co* has a moment, but r²SCAN+rVV10 would make the whole slab a magnet. So that method ran without spin, and its energy includes rev-vdW-DF2's change with spin, of -0.68 eV.", "Co* has a moment in RPBE that differs from rev-vdW-DF2's by over 2 μB, so that energy may include the slab's own magnetism.", "Co* had the program's warning on its electronic state: unconfirmed state.", "The top has a moment, but r²SCAN+rVV10 would make the whole slab a magnet. So that method ran without spin, and its energy includes rev-vdW-DF2's change with spin, of -0.59 eV.", "The top had the program's warning on its electronic state: unconfirmed state."]}, "run_times": ["a search for a fragment's poses with the learned potential PET-MAD (88 atoms): 568 s on 16 vCPUs (AMD EPYC).", "a search for a step's saddles with the learned potential PET-MAD (88 atoms): 1,660 s on 16 vCPUs (AMD EPYC).", "rev-vdW-DF2 search for a saddle and its ends in our DFT code, with the learned potential PET-MAD choosing the steps (88 atoms): 17,286 s on 16 vCPUs (Intel Xeon).", "rev-vdW-DF2 relaxation of a slab in our DFT code (64 atoms): 17 s on 16 vCPUs (AMD EPYC).", "rev-vdW-DF2 single point on a slab in our DFT code, with a search for lower electronic states, 4 runs (64 to 88 atoms): 11 to 480 s each on 16 vCPUs (AMD EPYC, Intel Xeon).", "r²SCAN+rVV10 single point on a slab in our DFT code, with a search for lower electronic states, 2 runs (64 to 88 atoms): 66 to 94 s each on 16 vCPUs (AMD EPYC).", "optB88-vdW single point on a slab in our DFT code, with a search for lower electronic states, 2 runs (64 to 88 atoms): 23 to 765 s each on 16 vCPUs (AMD EPYC).", "RPBE single point on a slab in our DFT code, with a search for lower electronic states, 2 runs (64 to 88 atoms): 18 to 1,828 s each on 16 vCPUs (AMD EPYC, Intel Xeon).", "searches for saddles and their ends with a learned potential, and not DFT (88 atoms): 25 s on one shared H100.", "rev-vdW-DF2 force constants of an adsorbate by finite differences in our DFT code, 4 runs (88 atoms): 1,044 to 1,582 s each on 16 vCPUs (Intel Xeon)."]}